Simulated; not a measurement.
{"formula": "BiTiO3Cl", "space_group": "C2/m", "property": "Bader charges", "method": {"name": "r²SCAN+rVV10, with Bader's analysis of the density", "program": "our DFT code", "known_error": "In our tests on over 100 crystals, our DFT code's and VASP's mean charges of an element differed by 0.01 e in the median, and by about 0.3 e at most, in perchlorates, where our DFT code's match a calculation with all the electrons."}, "notes": ["A Bader charge is not an oxidation state: in a salt it's usually smaller, and in an alloy it also counts how the atoms share the space.", "Our own script averages the atoms' charges, and gives any maximum of the density on a bond between two like atoms of a non-metal or metalloid to those atoms.", "The values leave out spin–orbit coupling.", "The remaining notes are on the crystal's structure and ground state.", "Without spin–orbit coupling, a wide gap in r²SCAN+rVV10 of an oxide of Bi is typically within about 10% of the measured edge of absorption.", "With spin–orbit coupling a gap in r²SCAN+rVV10 is usually too narrow, so it needn't be nearer the real one than the gap without."], "values": {"mean_charges_e": {"Bi": 1.98, "Ti": 2.35, "O": -1.21, "Cl": -0.69}, "mean_basin_volumes_Å3": {"Bi": 18.9, "Ti": 6.9, "O": 13.4, "Cl": 28.8}}, "structure": {"cell": {"a": 9.602, "b": 3.854, "c": 10.802, "beta": 108.16}, "sites": [["Bi", "4i", 0.2302, 0, 0.2091], ["Ti", "4i", 0.3769, 0, 0.5621], ["O", "4i", 0.164, 0, 0.4441], ["O", "4i", 0.3355, 0, 0.7208], ["O", "4i", 0.4181, 0, 0.3848], ["Cl", "4i", 0.1004, 0, 0.8907]], "relaxed_in": "r²SCAN+rVV10", "starting_structure": "a calculated one, made by putting other elements into a structure from the Materials Project or the Crystallography Open Database and relaxing it with the learned potential PET-OMat"}, "ground_state": {"method": "r²SCAN+rVV10", "program": "our DFT code", "energy_above_hull_meV_per_atom": 38, "magnetic_order": "none"}, "run_times": {"this_property": ["Our DFT code, r²SCAN+rVV10 single point with Bader charges (12 atoms, 200 k-points): 13 s on 16 vCPUs (Intel Xeon)."]}}